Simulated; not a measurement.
{"formula": "Ba2LaFeO6", "space_group": "Fm-3m", "property": "dielectric response", "method": {"name": "r²SCAN+U (U = 2.5 eV on Fe) finite displacements for the vibrations and the Born charges, by forces and Berry phases, and HSE06 perturbation theory for the electronic permittivity, at 0 K, in its magnetic order and averaged over that order's domains", "program": "dft", "known_error": "In our tests of this method on magnetic insulators in which HSE06 gave a value, most of them with a U, the electronic permittivity was typically 5% from the measured one (12 crystals, whose mean errors reached 10%), and the static one typically 7% (15, many measured at room temperature, whose mean errors reached 21%)."}, "notes": ["Perturbation theory here doesn't take r²SCAN with spin, so the electronic permittivity is HSE06's, on the same structure.", "The indices and the reflectance, at normal incidence, hold well below the gap and above the vibrations, and the polarisability is by Clausius and Mossotti's relation.", "Tensors have x along a and y in the plane of a and b, and a Born tensor is that of the atom at its site's listed position, with a row for each direction of the field.", "The listed frequencies are harmonic, at Γ and transverse, with each degenerate set given once. Stability away from Γ wasn't calculated.", "The remaining notes are on the crystal's structure and ground state.", "In our tests on oxides, the gap in r²SCAN with a U missed measured ones by 0.5 eV on average, and was about as often too wide as too narrow.", "r²SCAN+U can choose the wrong magnetic order, or give one to a crystal that really has none."], "caution": "The crystal's structure or ground state is in some doubt; see the notes after the results.", "values": {"static_permittivity": 28.8, "electronic_permittivity": 5.99, "ionic_permittivity": 22.8, "refractive_index": 2.45, "principal_refractive_indices": [2.448, 2.448, 2.448], "birefringence": 0.0, "reflectance_below_the_gap": 0.176, "electronic_polarisability_Å3_per_formula_unit": 22.1, "static_permittivity_tensor": [[28.8, 0, 0], [0, 28.8, 0], [0, 0, 28.8]], "electronic_permittivity_tensor": [[5.99, 0, 0], [0, 5.99, 0], [0, 0, 5.99]], "born_charges_e": [{"site": "Ba", "mean": 2.74}, {"site": "La", "mean": 5.72}, {"site": "Fe", "mean": 4.82}, {"site": "O", "mean": -2.67, "tensor": [[-4.98, 0, 0], [0, -1.51, 0], [0, 0, -1.51]]}], "infrared_active_frequencies_cm-1": [108, 192, 394, 496], "permittivity_that_each_adds": [8.44, 9.77, 1.31, 3.3], "other_optical_frequencies_cm-1": [52, 99, 247, 375, 448, 675], "highest_polar_longitudinal_frequency_cm-1": 663}, "structure": {"cell": {"a": 8.406}, "sites": [["Ba", "8c", 0.25, 0.25, 0.25], ["La", "4a", 0, 0, 0], ["Fe", "4b", 0.5, 0.5, 0.5], ["O", "24e", 0.2767, 0, 0]], "relaxed_in": "r²SCAN+U (U = 2.5 eV on Fe)", "starting_structure": "a calculated one from the Alexandria database"}, "ground_state": {"method": "r²SCAN+U", "program": "dft", "energy_above_hull_meV_per_atom": 39, "magnetic_order": "antiferromagnetic"}, "notes_on_the_results": {"notes": ["Of the 22.8 that the ions add to the mean permittivity, 9.77 comes from the vibration at 192 cm⁻¹ (kinetic energy 55% La and 40% O), 8.44 from that at 108 cm⁻¹ (51% Ba, 21% O and 18% La) and 3.30 from that at 496 cm⁻¹ (93% O). The polar vibrations' mean frequency, weighted by what each adds and taken over inverse squares, is 150 cm⁻¹.", "The lowest optical vibration's kinetic energy is 100% O, and the highest one's 100% O.", "The structure's symmetry forbids piezoelectricity.", "For comparison, the crystal was relaxed again and calculated wholly in PBEsol, with a U of 3.5 eV on Fe. Its volume there is 2.4% smaller. Its gap on the k-mesh is then 1.53 eV. That gives a mean electronic permittivity of 7.22 and a static one of 32.8, with the lowest vibration at 8 cm⁻¹. That relaxation, and any run in PBEsol with phonons or Berry phases, count in this record's times, but not in its values.", "The remaining notes are on the crystal's structure and ground state.", "In rougher runs, whose k-points may differ, another magnetic order lies only 1.1 meV per Fe above the one that is given, and has a gap in r²SCAN+U that is about 0.5 eV narrower."]}, "run_times": {"this_property": ["r²SCAN+U finite-difference Γ-point phonons with their ground state (20 atoms, 64 k-points, spin-polarised): 2.5 min on 16 vCPUs (Intel Xeon).", "r²SCAN+U single point with Berry-phase polarisation, 9 runs (20 atoms, 5×5×5 k-mesh, spin-polarised): 17 to 77 s each on 16 vCPUs (Intel Xeon), summing to 7.0 min.", "HSE06 single point (20 atoms, 25 k-points, spin-polarised): 38 s on 16 vCPUs (Intel Xeon).", "HSE06 DFPT permittivity and Born charges with their ground state (20 atoms, 25 k-points, further k-points of its own for the field's response, spin-polarised): 10 min on 32 vCPUs (Intel Xeon).", "PBEsol+U single point (20 atoms, 32 k-points, spin-polarised): 10 s on 4 vCPUs (AMD EPYC).", "PBEsol+U single point (20 atoms, 196 k-points, spin-polarised): 14 s on 16 vCPUs (AMD EPYC).", "PBEsol+U relaxation (20 atoms, 32 k-points, spin-polarised, 5 steps): 21 s on 4 vCPUs (AMD EPYC).", "PBEsol+U single point with band energies, 2 runs (20 atoms, 196 k-points, spin-polarised): 16 s (bands at 39 k-points) and 17 s (bands at 35 k-points) on 16 vCPUs (AMD EPYC).", "PBEsol+U DFPT Γ-point phonons, permittivity and Born charges with their ground state (20 atoms, 64 k-points, 256-point k-mesh for the density and further k-points of its own for the field's response, spin-polarised): 3.1 min on 16 vCPUs (Intel Xeon).", "Together these used 9.3 vCPU-hours."]}}